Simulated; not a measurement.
{"formula": "C12H16Cl2CuN8", "space_group": "C2/c", "property": "Bader charges", "method": {"name": "r²SCAN+rVV10, with Bader's analysis of the density", "program": "our DFT code", "known_error": "In our tests on over 100 crystals, our DFT code's and VASP's mean charges of an element differed by 0.01 e in the median, and by about 0.3 e at most, in perchlorates, where our DFT code's match a calculation with all the electrons."}, "notes": ["Sites are numbered by element in the order of the structure's list, and are given only where an element's atoms differ by 0.05 e or more.", "A Bader charge is not an oxidation state: in a salt it's usually smaller, and in an alloy it also counts how the atoms share the space.", "Our own script averages the atoms' charges, and gives any maximum of the density on a bond between two like atoms of a non-metal or metalloid to those atoms.", "The remaining notes are on the crystal's structure and ground state.", "Without a U, the gap in r²SCAN+rVV10 of a compound with moments on an open d shell can be several times too narrow.", "r²SCAN+rVV10 can choose the wrong magnetic order, or give one to a crystal that really has none."], "caution": "The crystal's structure or ground state is in some doubt; see the notes after the results.", "structure": {"cell": {"a": 13.694, "b": 9.431, "c": 13.807, "beta": 118.3}, "sites": [["Cu", "4c", 0.25, 0.25, 0], ["C", "8f", 0.0322, 0.0076, 0.1395], ["C", "8f", 0.0209, 0.124, 0.8838], ["C", "8f", 0.0524, 0.1064, 0.4029], ["C", "8f", 0.1809, 0.3131, 0.1749], ["C", "8f", 0.2116, 0.2785, 0.2843], ["C", "8f", 0.2042, 0.3202, 0.6857], ["N", "8f", 0.1303, 0.1067, 0.9364], ["N", "8f", 0.1484, 0.0336, 0.4477], ["N", "8f", 0.1882, 0.34, 0.7737], ["N", "8f", 0.2428, 0.2408, 0.1411], ["H", "8f", -0.0118, 0.23, 0.8668], ["H", "8f", 0.0515, 0.221, 0.4041], ["H", "8f", 0.1201, 0.0272, 0.1814], ["H", "8f", 0.1169, 0.3835, 0.1187], ["H", "8f", 0.1752, 0.32, 0.3326], ["H", "8f", 0.1338, 0.4041, 0.7846], ["H", "8f", 0.155, 0.3767, 0.6096], ["H", "8f", 0.2294, 0.065, 0.4888], ["Cl", "8f", 0.0946, 0.4855, 0.9182]], "relaxed_in": "r²SCAN+rVV10", "starting_structure": "a measured one from the Crystallography Open Database"}, "values": {"mean_charges_e": {"Cu": 1.15, "C": 0.29, "N": -0.82, "H": 0.22, "Cl": -0.78}, "charges_of_unlike_sites_e": {"C1": 0.01, "C2": 0.48, "C3": 0.41, "C4": 0.47, "C5": -0.03, "C6": 0.39, "N1": -0.78, "N2": -0.86, "N3": -0.86, "N4": -0.77, "H1": 0.12, "H2": 0.13, "H3": 0.1, "H4": 0.13, "H5": 0.11, "H6": 0.51, "H7": 0.15, "H8": 0.5}, "mean_basin_volumes_Å3": {"Cu": 10.4, "C": 11.0, "N": 12.1, "H": 5.1, "Cl": 33.9}}, "ground_state": {"method": "r²SCAN+rVV10", "program": "our DFT code", "energy_above_hull_meV_per_atom": 251, "magnetic_order": "ferromagnetic", "kind_of_order_is_decided_in_this_method": false}, "notes_on_the_results": {"notes": ["The remaining notes are on the crystal's structure and ground state.", "The crystal's relaxation moved far from the starting structure.", "Its cell's c ends 6% shorter than in the measured structure from which it began. The calculation leaves out thermal and zero-point expansion.", "The magnetic order is undecided, since the lowest states are too close to rank with confidence. The spins lie 7.1 Å or more apart and hardly couple, so they would be paramagnetic at all but the lowest temperatures."]}, "run_times": {"this_property": ["Our DFT code, r²SCAN+rVV10 single point with Bader charges (78 atoms, 63 k-points, spin-polarised): 2.8 min on 16 vCPUs (Intel Xeon)."]}}